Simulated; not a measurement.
{"formula": "TlCdF3", "space_group": "R3c", "property": "refractive index and optical absorption", "method": {"name": "r²SCAN by independent particles, moved to HSE06's gap, without excitons, local fields, phonons or spin–orbit coupling", "program": "dft", "known_error": "In our tests on 54 crystals with direct gaps over 1.2 eV, it missed the refractive index measured below the gap by 3% on average, while Abbe numbers were about a quarter too high, and absorption near the edge was often only half the measured."}, "notes": ["If p, d or f levels of Tl form a band edge, spin–orbit coupling mixes them, which can brighten a weak or forbidden transition, though not one that parity forbids.", "The onsets rest on HSE06's gap, which is too narrow in such halides, and leave out excitons, which lower a real edge and so take back part of that error. In our tests on five, that gap lay from 1.5 eV under the measured edge of absorption to 0.3 above it.", "In our tests on five halides of Tl or Pb, HSE06's gap with the coupling was 0.4 to 1.0 eV narrower than the measured one.", "Coordinates of k are in the reciprocal axes of the conventional cell.", "The remaining notes are on the crystal's structure and ground state.", "Without spin–orbit coupling, the gap in r²SCAN of a halide of Tl or Pb is typically about 10% too narrow.", "With spin–orbit coupling a gap in r²SCAN is usually too narrow, so it needn't be nearer the real one than the gap without."], "caution": "Some of these results are doubtful; see the notes after them.", "structure": {"cell": {"a": 6.246, "c": 15.04}, "sites": [["Tl", "6a", 0, 0, 0], ["Cd", "6a", 0, 0, 0.2466], ["F", "18b", 0.1157, 0.338, 0.3269]], "relaxed_in": "r²SCAN", "starting_structure": "a calculated one from the Alexandria database"}, "values": {"refractive_index_at_long_wavelengths": 1.77, "electronic_permittivity": 3.13, "refractive_index_at_589_nm": 1.8, "refractive_index_at_589_nm_by_polarisation": {"across c": 1.81, "along c": 1.8}, "birefringence_at_long_wavelengths": 0.005, "birefringence_at_589_nm": 0.005, "abbe_number": 32, "onset_of_direct_absorption_at_1_per_μm_eV": 5.26, "onset_above_band_gap_eV": 0.11, "onset_of_direct_absorption_at_10_per_μm_eV": 5.35, "direct_absorption_at_589_nm_per_μm": 0, "efficiency_of_an_ideal_solar_cell_0.5_μm_thick_by_direct_absorption_percent": 0.0}, "ground_state": {"method": "r²SCAN", "program": "dft", "energy_above_hull_meV_per_atom": 0, "magnetic_order": "none"}, "notes_on_the_results": {"notes": ["Every transition is moved up by 0.76 eV, which makes the least direct gap 5.15 eV, as in HSE06. That is also its band gap.", "The transition across r²SCAN's least direct gap, at the zone-boundary point k = (0, 0.5, 1), is forbidden or nearly so: its Kane energy 2|p|²/m is under 0.01 eV. The first transition at that point whose mean Kane energy is 1 eV or more lies 0.13 eV higher.", "Up to 12 eV, the mean ε₂, smoothed by 0.1 eV, has peaks of 3.7 at 6.3 eV, 3.9 at 7.7 eV and 3.8 at 8.7 eV.", "Spin–orbit coupling, which is left out, narrows the least direct gap by 0.14 eV, and may move the onsets by as much."]}, "run_times": {"this_property": ["HSE06 single point with band energies (10 atoms, 3×3×3 k-mesh, bands at 3 k-points): 17 s on 16 vCPUs (Intel Xeon).", "r²SCAN single point with independent-particle optics (10 atoms, 98 k-points, 89 bands, k·p interpolation between the k-points): 39 s on 4 vCPUs (Intel Xeon).", "r²SCAN single point with independent-particle optics (10 atoms, 98 k-points, 1 k-point for the optics, 20 empty bands): 13 s on 4 vCPUs (Intel Xeon).", "Together these used 8.0 vCPU-minutes."]}}